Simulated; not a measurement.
{"material": "amorphous SiO₂/largely crystalline HfO₂ with an oxide layer of 50% Dy and 50% Sn", "family": "dipole layers between amorphous silica and largely crystalline hafnia", "design": {"dopant": "Sn", "codopant": "Dy", "share": 50}, "added_cations_1e14_per_cm2": {"Dy": 3.63, "Sn": 3.63}, "method": "Learned potentials made this structure. NEP89 quenched the two films, and PET-MAD relaxed them, and then, with every mass set to 25 u, melted the middle of the stack at 5000 K, held it at 3200 K for 4.5 ps, cooled it to 1400 K in 9 ps and then to 100 K, and relaxed it. r²SCAN in our DFT code at 500 eV (PAW, Γ point, dipole correction) then relaxed it for up to 12 steps, towards 0.12 eV/Å. Atoms tagged 0 stayed where the potentials put them, and those tagged 2 moved as one body. The undoped stacks' and crystalline oxides' values were calculated beforehand in our DFT code, with the same PAW files. A threshold shift is the vacuum step of a blank, which is the same stack with a layer of HfO₂, less this stack's. The learned potential is poor for open 4f shells, so it melted Y in place of Dy, and only the DFT relaxation tells the two apart. There Dy is trivalent, with its 4f electrons held in the core, so their levels are left out of the gap.", "check_against_measurements": "This method missed its check: for six elements, differences between mean shifts were 0.32 V off, where 0.25 was allowed and predicting no change gives 0.44. That supports a large change's direction, and not its size. The other quantities are unchecked. Measured with Dy alone, in other stacks: about −0.25 V from a 1 nm cap, of which an unknown share reached the interface (Van Elshocht et al., Journal of Vacuum Science and Technology B 27, 209, 2009). No measured shift was compared for Sn.", "limits": "There is no silicon channel, gate metal or fixed charge, and the layer was put at the interface by hand. The potentials have no explicit long-range electrostatics. PET-MAD's energies favour large dipoles more than r²SCAN's do, so it probably exaggerates differences between layers. The slab's free faces can set its gap. The melt's height is fixed by an assumed volume for each oxide, which the added thickness mostly repeats.", "note": "This is one small glass. Its step scatters from glass to glass by 0.6 to 1.2 V, depending on the layer, so only the mean of many is a prediction. A state's shares are as our DFT code divides it among the atoms, and another division would give other shares.", "caution": "Some of these results are doubtful; see the notes after them.", "zero_of_the_shifts": "The blank only adds HfO₂ to HfO₂, which should shift nothing, yet its vacuum step lies 0.26 ± 0.05 V from that of the stack with no layer, for an unknown cause. So the zero of these shifts is unsure by about that much, and those from the blank were mostly more negative than the measured ones. This layer's mean shift is negative from the blank and positive from the stack with no layer, so the calculation doesn't show which way it moves a threshold.", "threshold_shift_of_all_cells_V": {"mean": -0.231, "standard_error": 0.069, "cells": 121, "mean_from_the_stack_with_no_layer": 0.03}, "r2SCAN": {"vacuum_step_hafnia_less_silica_eV": -0.762, "slab_gap_eV": 2.801, "highest_filled_state_shares": {"Si": 0.01, "O": 0.95, "Hf": 0.01, "Dy": 0.01, "Sn": 0.02}, "lowest_empty_state_shares": {"Si": 0.05, "O": 0.59, "Hf": 0.02, "Dy": 0.02, "Sn": 0.31}, "threshold_shift_V": -0.478, "largest_force_left_eV_per_angstrom": 0.131, "dopants": {"Dy": {"effective_coordination_number": 5.51, "oxygen_bond_angstrom": 2.287, "share_of_its_oxygens_on_Si": 0.55, "share_of_its_oxygens_on_Hf": 0.45}, "Sn": {"effective_coordination_number": 4.34, "oxygen_bond_angstrom": 1.977, "share_of_its_oxygens_on_Si": 0.71, "share_of_its_oxygens_on_Hf": 0.18}}, "Si_O_Si_bridges": 38, "oxygens_on_one_Si": 20, "O_O_bonds": 0}, "structure_from_the_learned_potentials": {"cell_angstrom": [10.5, 10.5, 29.0], "elements": "Si Si O O O O Si Si O Si Si Si O O Si O O O O O Si Si Si O Si Si O O Si Si O Si O O O O O Si Si O O O O O O O O O O O Si O Si O O O Si O O O Si O O O O O O O O Si Si O O O O O Hf Hf Hf O O O Hf O O O O O Hf O Hf O Hf O O O O Hf O O Hf O Hf Hf Hf O O Hf Hf O Hf O O O O O Hf O O O O O Hf Hf Hf O Hf O Hf O O O O O O Hf O O O O O Hf O Hf Dy O Sn Dy O Dy O O Sn O O O O O Sn Dy O O O Sn O O", "tags": "1110111010001000001010101001111100010000111001100100101001011110011001011121111112121222212121211222122211121122221211122121211222111122222211211111111111111111111111", "positions_angstrom": [[1.211, 8.694, 12.046], [8.199, 0.992, 9.076], [1.92, 5.717, 9.477], [2.651, 1.291, 7.084], [7.966, 8.883, 14.67], [7.928, 8.387, 10.098], [8.088, 10.368, 13.908], [8.625, 1.405, 5.975], [4.174, 6.534, 12.386], [2.862, 2.906, 7.015], [1.826, 6.92, 8.368], [10.411, 3.842, 5.925], [8.944, 5.995, 19.894], [6.499, 3.457, 7.248], [7.624, 4.631, 7.292], [4.256, 3.054, 6.093], [7.015, 5.874, 6.468], [8.949, 10.359, 5.552], [0.039, 3.294, 15.87], [7.37, 8.236, 5.426], [8.874, 9.426, 10.968], [3.783, 0.12, 7.122], [2.994, 4.505, 9.793], [3.461, 9.398, 6.091], [7.207, 5.8, 12.137], [7.291, 8.768, 8.633], [8.755, 1.414, 7.618], [3.823, 0.546, 14.369], [3.98, 4.04, 16.391], [8.249, 3.94, 10.093], [8.128, 9.972, 12.301], [9.265, 4.305, 16.092], [2.096, 7.242, 5.222], [6.136, 8.044, 7.743], [7.091, 1.838, 5.489], [7.931, 3.43, 15.766], [9.135, 4.276, 6.838], [0.604, 6.722, 5.709], [6.324, 7.329, 6.279], [3.176, 3.6, 8.473], [1.11, 9.529, 13.414], [10.275, 8.681, 11.308], [7.806, 2.389, 9.81], [7.843, 4.937, 8.856], [9.776, 2.42, 5.343], [6.329, 6.703, 11.146], [1.7, 8.345, 9.086], [1.421, 3.504, 6.508], [3.222, 7.095, 7.544], [9.77, 4.266, 10.426], [3.409, 7.758, 6.066], [8.639, 8.682, 7.674], [4.735, 6.617, 10.906], [4.869, 7.239, 5.557], [4.237, 7.926, 10.098], [10.0, 7.893, 5.444], [8.78, 8.806, 6.025], [2.423, 9.418, 11.17], [7.026, 10.352, 8.881], [7.337, 4.332, 11.442], [2.739, 3.297, 12.738], [1.456, 7.119, 12.517], [2.515, 3.658, 11.106], [5.224, 0.85, 6.897], [3.758, 9.966, 8.583], [5.316, 3.175, 15.985], [4.398, 5.262, 10.077], [0.204, 5.249, 5.088], [0.657, 6.54, 7.326], [3.073, 8.995, 9.72], [5.748, 2.313, 6.376], [9.26, 0.215, 10.032], [9.055, 4.647, 17.717], [6.136, 2.523, 20.218], [7.905, 2.547, 23.906], [3.546, 7.63, 17.997], [7.496, 6.153, 18.45], [5.013, 4.299, 19.765], [4.774, 7.81, 19.842], [3.656, 9.504, 19.884], [3.496, 0.745, 18.104], [2.656, 6.052, 23.9], [10.053, 7.821, 19.774], [10.347, 2.55, 23.849], [6.13, 0.756, 18.14], [7.907, 6.046, 23.901], [2.649, 9.551, 23.904], [10.301, 7.803, 21.892], [9.052, 7.799, 23.479], [8.976, 2.666, 19.67], [6.465, 9.547, 22.379], [9.516, 0.582, 14.32], [9.053, 0.796, 23.481], [0.953, 0.828, 18.334], [7.578, 4.294, 22.09], [3.451, 7.842, 14.84], [8.654, 7.909, 18.203], [3.799, 0.798, 23.479], [5.051, 0.797, 21.894], [7.58, 0.795, 22.093], [2.164, 2.44, 18.403], [5.052, 7.796, 21.892], [3.799, 7.8, 23.476], [3.802, 4.299, 23.481], [10.006, 0.832, 19.752], [6.183, 9.588, 20.221], [1.221, 4.332, 18.357], [1.216, 6.052, 22.373], [7.516, 9.576, 18.626], [0.95, 6.047, 20.278], [6.465, 6.046, 22.378], [7.579, 7.798, 22.091], [5.051, 4.297, 21.896], [10.303, 0.798, 21.893], [0.893, 9.546, 20.178], [10.348, 6.051, 23.846], [2.257, 6.067, 18.695], [2.873, 2.856, 16.504], [8.872, 9.558, 20.122], [2.329, 7.802, 22.085], [2.33, 0.801, 22.088], [5.298, 9.313, 16.202], [6.464, 2.544, 22.379], [4.93, 7.518, 16.465], [1.213, 9.552, 22.374], [0.942, 2.557, 20.232], [4.839, 0.842, 19.735], [10.343, 9.552, 23.849], [1.216, 2.55, 22.376], [2.654, 2.551, 23.905], [3.82, 5.417, 15.488], [3.675, 6.041, 20.094], [1.943, 9.637, 16.474], [3.679, 2.67, 19.717], [5.09, 9.547, 23.847], [9.052, 4.296, 23.477], [5.096, 2.547, 23.853], [5.098, 6.051, 23.852], [7.901, 9.547, 23.912], [2.33, 4.3, 22.09], [6.241, 6.113, 20.218], [10.158, 4.297, 19.729], [10.302, 4.296, 21.891], [2.137, 9.562, 18.423], [10.437, 5.21, 12.178], [9.4, 3.618, 13.196], [10.446, 2.29, 14.134], [6.443, 3.16, 14.02], [1.887, 4.618, 13.396], [4.76, 0.92, 16.196], [4.269, 3.291, 13.177], [6.095, 7.802, 18.308], [2.925, 6.248, 13.796], [1.696, 2.115, 13.193], [9.44, 5.732, 15.288], [1.036, 7.706, 18.372], [8.613, 6.541, 12.583], [6.442, 4.414, 18.356], [7.953, 6.89, 14.656], [7.554, 2.554, 17.981], [8.713, 0.598, 18.123], [6.915, 0.962, 14.264], [6.77, 6.572, 16.261], [2.57, 9.663, 14.667], [6.636, 5.542, 13.662], [3.89, 4.739, 17.908]]}, "structure_after_r2SCAN": {"cell_angstrom": [10.5, 10.5, 29.0], "elements": "Si Si O O O O Si Si O Si Si Si O O Si O O O O O Si Si Si O Si Si O O Si Si O Si O O O O O Si Si O O O O O O O O O O O Si O Si O O O Si O O O Si O O O O O O O O Si Si O O O O O Hf Hf Hf O O O Hf O O O O O Hf O Hf O Hf O O O O Hf O O Hf O Hf Hf Hf O O Hf Hf O Hf O O O O O Hf O O O O O Hf Hf Hf O Hf O Hf O O O O O O Hf O O O O O Hf O Hf Dy O Sn Dy O Dy O O Sn O O O O O Sn Dy O O O Sn O O", "tags": "1110111010001000001010101001111100010000111001100100101001011110011001011121111112121222212121211222122211121122221211122121211222111122222211211111111111111111111111", "positions_angstrom": [[1.24, 8.732, 11.963], [8.197, 0.994, 9.061], [1.922, 5.725, 9.483], [2.651, 1.291, 7.084], [8.144, 9.078, 14.51], [7.965, 8.424, 10.086], [8.245, 10.567, 13.775], [8.625, 1.405, 5.975], [4.304, 6.551, 12.276], [2.862, 2.906, 7.015], [1.826, 6.92, 8.368], [10.411, 3.842, 5.925], [9.047, 6.499, 19.575], [6.499, 3.457, 7.248], [7.624, 4.631, 7.292], [4.256, 3.054, 6.093], [7.015, 5.874, 6.468], [8.949, 10.359, 5.552], [0.13, 3.547, 15.784], [7.37, 8.236, 5.426], [8.944, 9.479, 10.885], [3.783, 0.12, 7.122], [3.014, 4.523, 9.774], [3.461, 9.398, 6.091], [7.313, 5.894, 11.97], [7.291, 8.768, 8.633], [8.755, 1.414, 7.618], [4.16, 0.754, 13.828], [4.135, 4.352, 16.126], [8.294, 3.919, 10.061], [8.248, 10.122, 12.186], [9.397, 4.624, 15.863], [2.096, 7.242, 5.222], [6.136, 8.044, 7.743], [7.091, 1.838, 5.489], [8.045, 3.784, 15.544], [9.135, 4.276, 6.838], [0.604, 6.722, 5.709], [6.324, 7.329, 6.279], [3.176, 3.6, 8.473], [1.147, 9.546, 13.344], [10.331, 8.72, 11.209], [7.798, 2.382, 9.801], [7.843, 4.937, 8.856], [9.776, 2.42, 5.343], [6.406, 6.693, 10.922], [1.705, 8.344, 9.09], [1.421, 3.504, 6.508], [3.222, 7.095, 7.544], [9.828, 4.218, 10.331], [3.409, 7.758, 6.066], [8.639, 8.682, 7.674], [4.806, 6.616, 10.781], [4.869, 7.239, 5.557], [4.262, 7.928, 10.02], [10.0, 7.893, 5.444], [8.78, 8.806, 6.025], [2.487, 9.464, 11.143], [7.026, 10.352, 8.881], [7.418, 4.355, 11.424], [2.841, 3.415, 12.744], [1.522, 7.159, 12.362], [2.557, 3.71, 11.105], [5.224, 0.85, 6.897], [3.758, 9.966, 8.583], [5.458, 3.421, 15.84], [4.434, 5.266, 9.971], [0.204, 5.249, 5.088], [0.657, 6.54, 7.326], [3.093, 8.992, 9.696], [5.748, 2.313, 6.376], [9.337, 0.231, 9.916], [9.157, 5.134, 17.421], [6.232, 2.987, 19.824], [7.978, 3.054, 23.545], [3.686, 8.048, 17.618], [7.601, 6.623, 18.138], [5.08, 4.784, 19.426], [4.879, 8.276, 19.481], [3.727, 9.947, 19.498], [3.562, 1.29, 17.891], [2.728, 6.559, 23.539], [10.166, 8.328, 19.403], [10.42, 3.057, 23.488], [6.162, 1.14, 17.767], [7.98, 6.553, 23.54], [2.722, 10.058, 23.543], [10.374, 8.31, 21.532], [9.125, 8.306, 23.118], [9.052, 3.154, 19.298], [6.538, 10.054, 22.018], [9.692, 0.706, 14.233], [9.126, 1.303, 23.12], [1.034, 1.302, 17.936], [7.651, 4.801, 21.729], [3.497, 8.097, 14.58], [8.774, 8.386, 17.856], [3.872, 1.305, 23.118], [5.124, 1.304, 21.534], [7.653, 1.302, 21.732], [2.247, 2.945, 18.101], [5.125, 8.303, 21.531], [3.872, 8.307, 23.115], [3.874, 4.806, 23.12], [10.083, 1.326, 19.373], [6.264, 10.067, 19.873], [1.305, 4.841, 18.01], [1.289, 6.559, 22.012], [7.607, 10.038, 18.274], [1.045, 6.587, 19.898], [6.538, 6.553, 22.017], [7.652, 8.305, 21.73], [5.124, 4.804, 21.535], [10.376, 1.305, 21.532], [0.989, 10.054, 19.807], [10.421, 6.558, 23.485], [2.347, 6.559, 18.336], [2.958, 3.242, 16.149], [8.964, 10.049, 19.766], [2.402, 8.31, 21.724], [2.403, 1.308, 21.727], [5.449, 9.665, 15.783], [6.537, 3.051, 22.018], [5.08, 7.897, 16.122], [1.286, 10.059, 22.013], [1.011, 3.042, 19.859], [4.933, 1.327, 19.412], [10.416, 10.059, 23.488], [1.289, 3.058, 22.015], [2.727, 3.058, 23.544], [4.061, 5.713, 15.215], [3.758, 6.523, 19.736], [2.544, 10.369, 16.07], [3.747, 3.173, 19.455], [5.163, 10.054, 23.486], [9.125, 4.803, 23.116], [5.169, 3.054, 23.492], [5.171, 6.558, 23.491], [7.974, 10.054, 23.551], [2.403, 4.807, 21.729], [6.324, 6.619, 19.877], [10.222, 4.79, 19.369], [10.375, 4.804, 21.53], [2.252, 10.076, 18.059], [10.544, 5.241, 12.036], [9.536, 3.686, 13.087], [10.565, 2.434, 14.128], [6.598, 3.357, 13.844], [1.969, 4.742, 13.353], [4.654, 1.201, 15.904], [4.378, 3.488, 13.135], [6.216, 8.275, 17.955], [2.994, 6.419, 13.643], [1.832, 2.207, 13.238], [9.645, 5.973, 14.946], [1.16, 8.24, 17.959], [8.738, 6.633, 12.328], [6.52, 4.916, 18.035], [8.116, 7.111, 14.403], [7.516, 2.974, 17.676], [8.777, 1.077, 17.77], [7.128, 1.216, 14.063], [6.936, 6.914, 15.998], [2.826, 9.976, 14.188], [6.764, 5.762, 13.506], [3.949, 5.085, 17.614]]}, "notes_on_the_results": {"known_limit": "Where our DFT code holds a lanthanide's 4f shell in the core, it uses pslibrary's PAW files with an added f projector. That projector was set by agreement with VASP, so a repeat in VASP isn't wholly independent. "}, "run_times": ["melt and quench of 2 cells with the learned potential PET-MAD, 64 runs (166 atoms): 2,540 to 7,335 s each on 4 vCPUs (AMD EPYC, Intel Xeon).", "r²SCAN relaxation in our DFT code, 127 runs (166 atoms): 110 to 2,167 s each on 16 vCPUs (AMD EPYC, Intel Xeon).", "HSE06 single point in our DFT code, 3 runs (166 atoms): 571 to 743 s each on 16 vCPUs (AMD EPYC)."]}